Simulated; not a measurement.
{"series": "A metal's adatom takes a ligand from the terrace and desorbs (the metal and its face: Al on Al(111); the atoms of that element that it already has: 2; its other ligands, which are O atoms: 0; the atoms of that element on the cell's terrace: 4)", "what_changes": "the element that it takes", "about": "These values are gathered from the members' own records, and the series may have further members that aren't given here. A pair of members is compared in the methods that have both. The methods disagree on it if two put it in opposite orders, each by more than any stated margin, and it's otherwise too close to tell if one is within that margin. Signs are counted likewise. A percentage is null where the mean size is within the margin. Agreement between methods doesn't show that they're right.", "quantities": [{"quantity": "the barrier to the ligand's uptake, from the lowest earlier minimum, in eV", "methods_and_checks": ["Plane-wave PAW DFT on slabs in the DFT code, with no zero-point terms. A learned potential proposed the structures, r²SCAN+rVV10 converged them, and any other method is a single point on those. This sort of step hasn't been checked against measurements. In a related check of 14 measured bonds of H, O, Cl and I atoms to metals, r²SCAN+rVV10 overbound by a mean 12% (28% in the four with a halogen), where RPBE erred by 5%. RPBE has no dispersion term, so can put a state that dispersion binds, as it does a large adsorbed molecule, far too high. The methods' agreement is therefore also counted without it. Each member's path starts from just one arrangement. So a difference of several tenths of an eV, or as much as a barrier itself, may only reflect the side from which the ligand comes, or a missed path."], "agreement": {"margin": 0.03, "all methods but RPBE": {"on_each_pair's_order": {"agree": 4, "disagree": 0, "too_close_to_tell": 2}}, "all methods": {"on_each_pair's_order": {"agree": 3, "disagree": 0, "too_close_to_tell": 3}}, "rev-vdW-DF2 against r²SCAN+rVV10": {"on_each_pair's_order": {"agree": 4, "disagree": 0, "too_close_to_tell": 2}, "mean_difference": -0.0225, "mean_absolute_difference_as_percent_of_the_mean_size": 27.3}, "RPBE against r²SCAN+rVV10": {"on_each_pair's_order": {"agree": 3, "disagree": 0, "too_close_to_tell": 3}, "mean_difference": -0.0225, "mean_absolute_difference_as_percent_of_the_mean_size": 27.3}}}, {"quantity": "the reaction energy of the ligand's uptake, to the lowest adsorbed product found, in eV"}, {"quantity": "the desorption energy of the lowest adsorbed product found, in eV"}, {"quantity": "the reaction energy, to the product in the gas, in eV", "methods_and_checks": ["Plane-wave PAW DFT on slabs in the DFT code, with no zero-point terms. A learned potential proposed the structures, r²SCAN+rVV10 converged them, and any other method is a single point on those. This sort of step hasn't been checked against measurements. In a related check of 14 measured bonds of H, O, Cl and I atoms to metals, r²SCAN+rVV10 overbound by a mean 12% (28% in the four with a halogen), where RPBE erred by 5%. RPBE has no dispersion term, so can put a state that dispersion binds, as it does a large adsorbed molecule, far too high. The methods' agreement is therefore also counted without it."], "agreement": {"margin": 0.03, "all methods but RPBE": {"on_each_pair's_order": {"agree": 9, "disagree": 0, "too_close_to_tell": 1}}, "all methods": {"on_each_pair's_order": {"agree": 4, "disagree": 5, "too_close_to_tell": 1}}, "rev-vdW-DF2 against r²SCAN+rVV10": {"on_each_pair's_order": {"agree": 9, "disagree": 0, "too_close_to_tell": 1}, "mean_difference": -0.012, "mean_absolute_difference_as_percent_of_the_mean_size": 9.4}, "RPBE against r²SCAN+rVV10": {"on_each_pair's_order": {"agree": 5, "disagree": 5}, "mean_difference": -0.974, "mean_absolute_difference_as_percent_of_the_mean_size": 94.9}}}]}